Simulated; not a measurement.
{"defect": "interstitial O", "place": "5.7 Å into the amorphous SiO₂ from interface 2, Si(001) under SiO₂", "stack": "SiO₂ on Si(001) (model 2)", "series": ["interstitial O in a stack of SiO₂ on Si(001) (model 2), by its depth at interface 1, Si(001) under SiO₂"], "model": "The clean cell has 257 atoms and is 12.2 × 12.2 Å in the plane. It repeats 18 Å of Si and 12 Å of amorphous SiO₂, with no vacuum. In the plane the Si has r²SCAN's lattice constant (a = 5.444 Å). The film is one small, fully bonded network of about 2.2 g/cm³, which stands in for the glass. The channel's atoms with one, two and three bonds to O number 5, 4 and 3 at interface 1, and 3, 4 and 5 at interface 2. The cell is one of 48 networks that were annealed by switching bonds under a model of springs, with six H atoms on chosen sorts of site. The learned potential PET-MAD relaxed the lowest, and r²SCAN chose among eight for a low energy, a clean gap, a small field in the channel and a usual density. The cell was aged until 47 anneals and pushes with PET-MAD proposed nothing that r²SCAN put 0.01 eV lower. r²SCAN then relaxed its atoms and its period. A real interface has many local structures, and this is only one.", "method": "Plane-wave PAW DFT in our DFT code, with waves that fade out about a cutoff of 510 eV and end at 561, the one k-point (¼, ¼, ¼) and 0.01 eV of Gaussian smearing. The meta-GGA r²SCAN and the screened hybrid HSE06 each relaxed all the atoms, at a fixed lattice. The learned potential PET-MAD, which knows no charge, relaxed 76 starts near this site and proposed 31 forms. Rough neutral single points, and then the relaxed states' orbitals, suggested which charges could be stable with the Fermi level between about -1.6 and 2.7 eV on HSE06's scale below. No charge past ±4 was tried, nor past ±2 in a cell that differs from the clean one only by an O atom or an added H. r²SCAN relaxed the likeliest forms, and some that were built by rule, with the charge 0, −1 or −2. In each charge that it held, it also relaxed any new form among the lowest two that another learned potential found from those forms and 32 or more distortions. That search had two rounds, whose starts and forms are counted together, repeats included. The second had more and other distortions, and handed up to twice as many forms to r²SCAN. HSE06 relaxed the lowest of them and further starts, with the charge 0, −1 or −2. Each charge's lowest state was then solved again, in every functional, with a free spin and a search for lower electronic states. A charge counts only if it stays at the defect. Its periodic images are removed by this study's own solution of Komsa and Pasquarello's model, with a Gaussian charge and a fitted dipole between layers of calculated permittivity, lined up at the far atoms. As a check, HSE06 relaxed each state again in a cell of twice the area, without that search. A layer's band edges are calculated apart, in the same functional on a k-mesh, and lined up by the potential at its inner atoms. They are the bulk material's, and lack a thin layer's confinement, though a monolayer's are those of the lone sheet. A crystal's have r²SCAN's shift from spin–orbit coupling, which nothing else has, and a glass's lie in the tails of its bands. No energy has vibrations or temperature.", "known_errors": "Against 10 measured levels of dangling bonds at Si and SiC under SiO₂, HSE06 was 0.58 eV off on average (28% of the gap). That failed our check, as it did no better between like cases than predicting no change. On Si its +1/0 levels were on average 0.31 eV too low (28%), and its 0/−1 levels 0.13 eV too high (12%). On SiC those of a C adatom over a second-layer C, which may not be the measured centre, were 2.01 eV too high (62%). Against 46 measured levels of main-group defects in bulk crystals, placed in the middle of such stacks' channels, HSE06 gave a value for 43, and was 0.13 eV off on average (7% of the gap). That missed our marks, but beat predicting no change between like cases. Against 24 measured levels of transition metals placed likewise, HSE06 was 0.18 eV off on average (13% of the gap). That passed our check. Against 9 measured levels in insulators, which are less surely assigned, HSE06 gave a value for 7, and was 0.54 eV off on average (8% of the insulator's calculated gap), mostly too low. That missed our marks, but beat predicting no change between like cases. Against 36 measured valence offsets at insulators, HSE06 was 0.73 eV off on average (36% of their size), mostly too low. That missed our marks, but beat predicting no change between like cases. HSE06's isotropic hyperfine couplings were a median of 22% from 9 measured ones. That missed our marks, but beat predicting no change between like cases. This stack's HSE06 barrier for holes from Si into amorphous SiO₂, as a mean over its interfaces, is 0.73 eV (16%) under the median of 4 laboratories' measurements. This stack's HSE06 barrier for electrons from the valence edge of Si into amorphous SiO₂, as a mean over its interfaces, is 0.51 eV (12%) under the median of 2 laboratories' measurements. A 4×4 k-mesh moved r²SCAN's formation energies of seven defects by up to 0.03 eV (about 1%) in a stack on Si that is 12 Å wide, and a Si vacancy's by 0.18 eV (about 5%) in one of 11 Å. The search for forms had one round unless the method says two, and it can miss a lower one, above all in a glass. After one round, a harder search put some charge over 0.1 eV lower in r²SCAN in 18 of 70 random defects, by 0.55 eV on average (19% of those formation energies) and up to 1.3. After two, a third round did so in 8 of 50 others, by 0.47 eV on average (23% of those formation energies) and up to 1.0. A state with fewer than two unpaired electrons had our DFT code's light search for lower electronic states, and its standard one lowered none of 180 such states. In 139 defects, VASP's r²SCAN levels on the same structures differed by 0.02 eV on average (0.8% of the first layer's HSE06 gap).", "notes": ["The defect may have further levels in its own layer's wider gap, since a charge whose orbital lies in the bands of Si can't be kept on it here."], "conventions": "Edges, levels and orbitals count from each functional's own valence edge of Si, where that layer comes nearest to the defect. A formation energy has the Fermi level there, and exchanges atoms with O₂ molecules. Atoms keep their numbers in the clean stack. The near atoms' places count from the defect's centre, with z across the layers. Each is at its periodic image nearest that, so a bond may cross the cell's edge. An IAO charge is an atom's charge in our DFT code's intrinsic atomic orbitals. A distortion includes any shift of whole layers against each other, which so small a cell can exaggerate.", "band_edges_eV": {"HSE06": {"Si": {"valence": 0.0, "conduction": 1.13}, "amorphous SiO₂": {"valence": -3.73, "conduction": 3.74}}, "HISS": {"Si": {"valence": 0.0, "conduction": 1.41}, "amorphous SiO₂": {"valence": -4.22, "conduction": 4.32}}, "TASK": {"Si": {"valence": 0.0, "conduction": 1.0}, "amorphous SiO₂": {"valence": -3.52, "conduction": 4.97}}, "r²SCAN": {"Si": {"valence": 0.0, "conduction": 0.76}, "amorphous SiO₂": {"valence": -3.14, "conduction": 3.22}}, "G₀W₀ from HSE06, in the bulk crystal, on HSE06's scale, with no like correction to the defect's levels": {"known_error": "G₀W₀'s edges aren't shown to be better than the hybrids'. It has no vertex terms or vibrations, its gap of Si is 1.41 eV, or 26% over the 1.12 measured at room temperature, and a start from r²SCAN made seven crystals' gaps 6 to 15% narrower.", "Si": {"valence": -0.55, "conduction": 0.86}}}, "lowest held charges as the Fermi level rises through the gap of Si": {"HSE06": ["0", "−2"], "HISS": ["0", "−2"], "TASK": ["0", "−2"], "r²SCAN": ["0", "−2"]}, "charge_transition_levels": [{"charges": "0/−1", "eV": {"HSE06": 0.99, "HISS": 1.19, "TASK": 0.11, "r²SCAN": 0.46}, "against Si": {"in the gap": ["HSE06", "HISS", "TASK", "r²SCAN"]}, "in_HSE06": {"both_charges_can_be_the_lowest": false, "mass_weighted_distortion_angstrom_root_u": 13.3, "note": "The two charges differ in their bonds, so the distortion and any relaxation energy include that rebonding, which may have a barrier.", "from the edges of Si, eV": {"over_valence": 0.99, "under_conduction": 0.14}, "from the edges of amorphous SiO₂, eV": {"over_valence": 4.72, "under_conduction": 2.76}, "eV in a cell of twice the area": 0.95}}, {"charges": "0/−2", "eV": {"HSE06": 0.69, "HISS": 0.95, "TASK": 0.07, "r²SCAN": 0.27}, "against Si": {"in the gap": ["HSE06", "HISS", "TASK", "r²SCAN"]}, "in_HSE06": {"both_charges_can_be_the_lowest": true, "mass_weighted_distortion_angstrom_root_u": 15.0, "note": "The two charges differ in their bonds, so the distortion and any relaxation energy include that rebonding, which may have a barrier.", "from the edges of Si, eV": {"over_valence": 0.69, "under_conduction": 0.44}, "from the edges of amorphous SiO₂, eV": {"over_valence": 4.42, "under_conduction": 3.06}, "eV in a cell of twice the area": 0.65}}, {"charges": "−1/−2", "eV": {"HSE06": 0.39, "HISS": 0.71, "TASK": 0.03, "r²SCAN": 0.08}, "against Si": {"in the gap": ["HSE06", "HISS", "TASK", "r²SCAN"]}, "in_HSE06": {"both_charges_can_be_the_lowest": false, "mass_weighted_distortion_angstrom_root_u": 12.8, "note": "The two charges differ in their bonds, so the distortion and any relaxation energy include that rebonding, which may have a barrier.", "from the edges of Si, eV": {"over_valence": 0.39, "under_conduction": 0.74}, "from the edges of amorphous SiO₂, eV": {"over_valence": 4.12, "under_conduction": 3.36}, "eV in a cell of twice the area": 0.36}}], "U = E(q+1) + E(q−1) − 2E(q), in eV, by q": {"−1": {"HSE06": -0.6, "HISS": -0.48, "TASK": -0.08, "r²SCAN": -0.38}}, "charge_states": [{"charge": "0", "formation_energy_eV": {"HSE06": 1.61, "HISS": 1.58, "r²SCAN": 1.58}, "in_HSE06": {"net_spin_moment_mu_B": 0, "atoms": [{"atom": "O258", "bonds_angstrom": {"O216": 1.434, "Si148": 1.659}, "bond_angles_degrees": [105.6], "iao_charge": -0.5}, {"atom": "Si148", "bonds_angstrom": {"O218": 1.589, "O248": 1.611, "O230": 1.613, "O258": 1.659}, "bond_angles_degrees": [101.0, 106.9, 109.3, 112.8, 113.1, 113.8], "iao_charge": 1.86, "iao_charge_in_the_clean_stack": 1.85}, {"atom": "O216", "bonds_angstrom": {"O258": 1.434, "Si2": 1.651}, "bond_angles_degrees": [110.3], "iao_charge": -0.49, "iao_charge_in_the_clean_stack": -0.92}], "new_bonds_angstrom": {"Si148–O258": 1.66, "O216–O258": 1.43}, "broken_bonds_angstrom": {"Si148–O216": 2.47}, "largest_move_of_a_host_atom_angstrom": {"within 5 Å": 0.83, "beyond": 0.18}, "localised_orbitals": [{"eV": -2.9, "spin": "both", "filling": 1.0, "share_on_the_near_atoms": 0.79, "largest_shares": {"O216": 0.35, "O258": 0.34}}], "included_correction_for_periodic_images_eV": 0.0, "near_atoms_angstrom": {"O258": [0.0, 0.0, 0.0], "O216": [0.29, -0.01, -1.4], "Si148": [1.37, -0.56, 0.75], "O248": [1.18, 0.04, 2.23], "Si2": [-1.02, -0.53, -2.26], "O218": [2.65, -0.01, -0.02], "O230": [1.48, -2.17, 0.73], "O210": [-1.65, -1.83, -1.54], "O231": [-2.68, 1.02, 0.68], "O237": [-0.85, 1.79, 2.44], "Si156": [0.04, 0.67, 3.19], "O246": [-2.1, 0.67, -2.45], "O182": [-2.78, -1.62, 0.8], "Si167": [-2.08, -2.65, -0.21], "Si144": [-2.17, 2.22, 1.63], "O204": [-0.81, -3.39, 0.48], "Si176": [0.61, -3.43, 1.27]}}, "change of HSE06's formation energy in a cell of twice the area, eV": 0.02, "higher_forms_without_the_electronic_search": {"r²SCAN": [{"eV_higher": 0.24, "net_spin_moment_mu_B": 0, "new_bonds_angstrom": {"Si148–O258": 1.64, "O248–O258": 1.47}, "broken_bonds_angstrom": {"Si148–O248": 2.56}}, {"eV_higher": 0.64, "net_spin_moment_mu_B": 0, "new_bonds_angstrom": {"Si148–O258": 1.66, "O216–O258": 1.45}, "broken_bonds_angstrom": {"Si148–O216": 2.41}}]}}, {"charge": "−1", "formation_energy_eV": {"HSE06": 2.6, "HISS": 2.77, "r²SCAN": 2.04}, "in_HSE06": {"net_spin_moment_mu_B": 1, "atoms": [{"atom": "O258", "bonds_angstrom": {"Si144": 1.708}, "iao_charge": -0.58}], "new_bonds_angstrom": {"Si144–O258": 1.71}, "largest_move_of_a_host_atom_angstrom": {"within 5 Å": 0.42, "beyond": 0.19}, "hirshfeld_spins": {"O258": 0.85}, "hyperfine_couplings_MHz": [{"atom": "O258", "isotope": "O-17", "isotropic": -41.7, "principal_values": [-316.7, 94.9, 96.6]}, {"atom": "Si144", "isotope": "Si-29", "isotropic": 37.2, "principal_values": [35.6, 37.8, 38.2]}, {"atom": "O203", "isotope": "O-17", "isotropic": -14.9, "principal_values": [-36.7, -4.2, -3.8]}, {"atom": "O237", "isotope": "O-17", "isotropic": -8.9, "principal_values": [-30.1, 1.6, 1.8]}], "localised_orbitals": [{"eV": -2.51, "spin": "up", "filling": 1.0, "share_on_the_near_atoms": 0.62, "largest_shares": {"O258": 0.28, "O237": 0.17}}, {"eV": -2.01, "spin": "down", "filling": 1.0, "share_on_the_near_atoms": 0.61, "largest_shares": {"O258": 0.27, "O203": 0.15, "O237": 0.06}}, {"eV": -1.72, "spin": "up", "filling": 1.0, "share_on_the_near_atoms": 0.93, "largest_shares": {"O258": 0.66, "O237": 0.1}}, {"eV": -1.13, "spin": "down", "filling": 1.0, "share_on_the_near_atoms": 0.97, "largest_shares": {"O258": 0.74}}], "included_correction_for_periodic_images_eV": 0.16, "near_atoms_angstrom": {"O216": [0.0, -0.16, -0.73], "Si148": [1.09, -0.54, 0.41], "O248": [0.78, 0.08, 1.87], "Si2": [-0.96, -0.53, -1.97], "O218": [2.52, -0.03, -0.11], "O230": [1.22, -2.16, 0.53], "O258": [-0.4, 2.44, 0.8], "O231": [-2.56, 0.98, 0.65], "O210": [-1.78, -1.87, -1.54], "O246": [-1.97, 0.69, -2.37], "Si156": [-0.09, 0.59, 3.15], "Si144": [-1.96, 2.29, 1.47], "O182": [-2.92, -1.59, 0.81], "Si167": [-2.26, -2.65, -0.2], "O237": [-1.15, 1.73, 2.85], "O204": [-1.02, -3.43, 0.52], "Si176": [0.47, -3.42, 1.17]}}, "change of HSE06's formation energy in a cell of twice the area, eV": -0.02, "higher_forms_without_the_electronic_search": {"HSE06": [{"eV_higher": 0.14, "net_spin_moment_mu_B": 1, "new_bonds_angstrom": {"Si144–O258": 1.58, "Si158–O258": 1.72}, "broken_bonds_angstrom": {"Si144–O203": 2.91}}], "r²SCAN": [{"eV_higher": 0.12, "net_spin_moment_mu_B": 1, "new_bonds_angstrom": {"Si144–O258": 1.58, "Si158–O258": 1.73}, "broken_bonds_angstrom": {"Si144–O203": 2.89}}, {"eV_higher": 0.32, "net_spin_moment_mu_B": 1, "new_bonds_angstrom": {"Si121–O187": 1.79, "Si144–O258": 1.66}, "broken_bonds_angstrom": {"Si144–O187": 2.77}}]}}, {"charge": "−2", "formation_energy_eV": {"HSE06": 2.99, "HISS": 3.48, "r²SCAN": 2.12}, "in_HSE06": {"net_spin_moment_mu_B": 0, "atoms": [{"atom": "O258", "bonds_angstrom": {"Si144": 1.597, "Si148": 1.775}, "bond_angles_degrees": [124.8], "iao_charge": -0.94}, {"atom": "Si144", "bonds_angstrom": {"O258": 1.597, "O231": 1.625, "O203": 1.625, "O237": 1.65}, "bond_angles_degrees": [106.7, 107.3, 108.5, 109.4, 109.4, 115.3], "iao_charge": 1.79, "iao_charge_in_the_clean_stack": 1.84}, {"atom": "O187", "bonds_angstrom": {"Si172": 1.567, "Si121": 1.801}, "bond_angles_degrees": [162.6], "iao_charge": -0.94, "iao_charge_in_the_clean_stack": -0.93}], "new_bonds_angstrom": {"Si121–O187": 1.8, "Si144–O258": 1.6, "Si148–O258": 1.77}, "broken_bonds_angstrom": {"Si144–O187": 2.99}, "largest_move_of_a_host_atom_angstrom": {"within 5 Å": 1.42, "beyond": 1.11}, "localised_orbitals": [{"eV": -1.0, "spin": "both", "filling": 1.0, "share_on_the_near_atoms": 0.92, "largest_shares": {"O258": 0.38, "O216": 0.2, "O230": 0.17, "O248": 0.11}}], "included_correction_for_periodic_images_eV": 0.6, "near_atoms_angstrom": {"Si148": [0.99, -0.14, 0.4], "O216": [0.07, -0.45, -0.98], "O258": [0.31, 1.5, 0.35], "O248": [0.97, -0.06, 2.1], "O230": [1.27, -1.88, 0.56], "Si2": [-1.1, -0.63, -2.01], "Si144": [-1.06, 1.93, 1.05], "O231": [-2.23, 0.88, 0.64], "O218": [2.51, 0.19, -0.14], "O210": [-2.05, -1.83, -1.48], "O246": [-2.03, 0.69, -2.37], "Si156": [0.05, 0.56, 3.23], "O237": [-0.83, 1.8, 2.67], "O204": [-1.01, -3.16, 0.62], "Si176": [0.53, -3.14, 1.17], "Si167": [-2.36, -2.47, 0.01], "O182": [-3.1, -1.42, 0.95], "O203": [-1.56, 3.45, 0.71], "Si121": [-3.54, 0.35, 1.47], "O187": [-3.85, 2.01, 2.09], "Si172": [-4.56, 3.27, 2.71]}}, "change of HSE06's formation energy in a cell of twice the area, eV": -0.05, "higher_forms_without_the_electronic_search": {"HSE06": [{"eV_higher": 0.14, "net_spin_moment_mu_B": 0, "new_bonds_angstrom": {"Si2–O258": 1.77, "Si148–O258": 1.67}}], "r²SCAN": [{"eV_higher": 0.14, "net_spin_moment_mu_B": 0, "new_bonds_angstrom": {"Si2–O258": 1.77, "Si148–O258": 1.68}}, {"eV_higher": 0.21, "net_spin_moment_mu_B": 0, "new_bonds_angstrom": {"Si2–O258": 1.68, "Si163–O258": 1.76}}, {"eV_higher": 0.5, "net_spin_moment_mu_B": 0, "new_bonds_angstrom": {"Si121–O187": 1.76, "Si144–O258": 1.54}, "broken_bonds_angstrom": {"Si144–O187": 3.06}}, {"eV_higher": 0.71, "net_spin_moment_mu_B": 0, "new_bonds_angstrom": {"Si144–O258": 1.66, "Si158–O258": 1.73}}]}}], "to_add_to_HSE06's_formation_energies_eV": {"with O from amorphous SiO₂ that is in equilibrium with the element Si": 4.29}, "agreement_of_the_functionals": {"formation_energies_of_one_sign": "3 of 3"}, "run_times": ["r²SCAN relaxation in our DFT code, 19 runs (257 to 258 atoms): 65 to 1,234 s each on 16 vCPUs (AMD EPYC, AMD EPYC 9755, Intel Xeon).", "search of the defect's forms with the learned potential PET-MAD, 2 runs (258 atoms): 276 to 568 s each on 16 vCPUs (AMD EPYC, Intel Xeon).", "r²SCAN single point with a search for lower states in our DFT code, 4 runs (257 to 258 atoms): 113 to 380 s each on 16 vCPUs (AMD EPYC, Intel Xeon, Intel Xeon 6975P-C).", "r²SCAN rough single points on the proposed forms in our DFT code, 8 runs (258 atoms): 88 to 290 s each on 16 vCPUs (AMD EPYC, AMD EPYC 9755, Intel Xeon Platinum 8259CL).", "relaxations with a learned potential, and not DFT, 6 runs (258 atoms): 6 to 30 s each on one shared H100.", "r²SCAN relaxation in our DFT code, 5 runs (257 to 258 atoms): 14 to 21 s each on one H100.", "r²SCAN single point with a search for lower states in our DFT code (258 atoms): 14 s on one H100.", "HSE06 relaxation in our DFT code (257 atoms): 22 s on one H200.", "HSE06 single point with a search for lower states in our DFT code (257 atoms): 37 s on one H200.", "HSE06 relaxation in our DFT code, 9 runs (258 to 515 atoms): 16 to 84 s each on one H100.", "HSE06 single point with a search for lower states in our DFT code, 3 runs (258 atoms): 35 to 47 s each on one H100.", "HISS single point with a search for lower states in our DFT code, 3 runs (258 atoms): 49 to 58 s each on one H100.", "HISS single point with a search for lower states in our DFT code (257 atoms): 46 s on one H200.", "TASK single point with a search for lower states in our DFT code, 3 runs (258 atoms): 12 to 14 s each on one H100.", "TASK single point with a search for lower states in our DFT code (257 atoms): 122 s on 16 vCPUs (AMD EPYC).", "HSE06 relaxation in our DFT code (514 atoms): 777 s on 60 vCPUs (Intel Xeon)."]}